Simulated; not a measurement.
{"formula": "Li3SrTcN3", "space_group": "R-3", "property": "electric field gradients and quadrupole couplings", "method": {"name": "r²SCAN", "program": "dft", "known_error": "In our tests on 74 crystals, 83 quadrupole couplings of various elements lay typically 10% from the measured ones, and within 25% four times in five, though small ones can be far off."}, "notes": ["The gradients are for atoms at rest. Vzz is the tensor's principal value of largest size. A coupling is the size of eQVzz/h, for the isotope's tabulated quadrupole moment Q (Stone, IAEA, INDC(NDS)-0833, 2021)."], "caution": "Some of these results are doubtful; see the notes after them.", "values": {"sites": {"Li": {"Vzz_1e21_V_per_m2": 0.127, "asymmetry": 0.99, "isotope": "7Li", "quadrupole_coupling_size_MHz": 0.123, "highest_NQR_line_MHz": 0.071}, "Sr": {"Vzz_1e21_V_per_m2": -6.47, "asymmetry": 0.0, "isotope": "87Sr", "quadrupole_coupling_size_MHz": 47.7, "highest_NQR_line_MHz": 7.95}, "Tc": {"Vzz_1e21_V_per_m2": 3.35, "asymmetry": 0.0, "isotope": "99Tc", "quadrupole_coupling_size_MHz": 10.4, "highest_NQR_line_MHz": 1.74}, "N": {"Vzz_1e21_V_per_m2": -2.65, "asymmetry": 0.2, "Vzz_axis": "at 65° to its shortest bond (to Tc)", "isotope": "14N", "quadrupole_coupling_size_MHz": 1.31, "highest_NQR_line_MHz": 1.05}}}, "structure": {"cell": {"a": 5.895, "c": 19.234}, "sites": [["Li", "18f", 0.0255, 0.3933, 0.3684], ["Sr", "6c", 0, 0, 0.1627], ["Tc", "6c", 0, 0, 0.4395], ["N", "18f", 0.0029, 0.3044, 0.5919]], "relaxed_in": "r²SCAN", "starting_structure": "a guess, made by putting other elements into another crystal's structure, and relaxing or resizing it with learned potentials"}, "ground_state": {"method": "r²SCAN", "program": "dft", "energy_above_hull_meV_per_atom": 0, "magnetic_order": "none"}, "notes_on_the_results": {"notes": ["By Löwdin's projections, N's p orbital along the axis of Vzz holds 1.55 electrons, and the two across it 1.43 each on average. These counts move charge from anions to cations, so they compare only between sites with like neighbours, and to about 0.03 electron. In our tests an imbalance of under 0.2 electron followed the gradient poorly.", "Where the asymmetry is near 1, Vzz's sign and axis say little.", "The remaining notes are on the crystal's structure and ground state.", "At its size, the gap in r²SCAN is typically 20 to 40% too narrow, by our tests, and can be under half the real one."]}, "run_times": {"this_property": ["r²SCAN single point with electric field gradients (16 atoms, 200 k-points): 17 s on 4 vCPUs (Intel Xeon).", "r²SCAN single point (16 atoms, 200 k-points): 18 s on 4 vCPUs (Intel Xeon).", "Together these used 2.3 vCPU-minutes."]}}